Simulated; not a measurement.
{"formula": "Y2Mg3Al2", "space_group": "Cmmm", "property": "Bader charges", "method": {"name": "r²SCAN, with Bader's analysis of the density", "program": "our DFT code", "known_error": "In our tests on over 100 crystals, our DFT code's and VASP's mean charges of an element differed by 0.01 e in the median, and by about 0.3 e at most, in perchlorates, where our DFT code's match a calculation with all the electrons."}, "notes": ["Sites are numbered by element in the order of the structure's list, and are given only where an element's atoms differ by 0.05 e or more.", "A Bader charge is not an oxidation state: in a salt it's usually smaller, and in an alloy it also counts how the atoms share the space.", "Our own script averages the atoms' charges, and gives any maximum of the density on a bond between two like atoms of a non-metal or metalloid to those atoms.", "Electrons between the atoms, as in an electride, count as an atom's unless the density has a maximum there."], "structure": {"cell": {"a": 4.44, "b": 21.441, "c": 3.509}, "sites": [["Y", "4i", 0, 0.1628, 0], ["Mg", "2a", 0, 0, 0], ["Mg", "4j", 0, 0.4247, 0.5], ["Al", "4j", 0, 0.2834, 0.5]], "relaxed_in": "r²SCAN", "starting_structure": "a calculated one from the Alexandria database"}, "values": {"mean_charges_e": {"Y": 1.26, "Mg": 0.06, "Al": -1.35}, "charges_of_unlike_sites_e": {"Mg1": -0.15, "Mg2": 0.17}, "mean_basin_volumes_Å3": {"Y": 19.3, "Mg": 23.9, "Al": 28.4}}, "ground_state": {"method": "r²SCAN", "program": "our DFT code", "energy_above_hull_meV_per_atom": 54, "magnetic_order": "none"}, "run_times": {"this_property": ["Our DFT code, r²SCAN single point with Bader charges (7 atoms, 560 k-points): 23 s on 4 vCPUs (AMD EPYC)."]}}